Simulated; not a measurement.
{"material": "HfO2 with La on 12.5% of the cation sites and compensating vacancies on 3.12% of the O sites, with the dopants clustered on neighbouring sites, stress-free", "wanted": "its permittivity, stiffness and piezoelectric constants", "series": ["HfO2 with 4 La on cation sites and 2 anion vacancies, in a cell of 32 formula units, stress-free: the dopants' arrangement changes", "HfO2 with 4 X on cation sites and 2 anion vacancies, in a cell of 32 formula units, with the dopants clustered on neighbouring sites, stress-free: the element X changes"], "method": "Plane-wave PAW DFT in our DFT code, at 0 K, in a neutral periodic cell of 32 formula units, Hf28La4O62, with a smooth cutoff centred at 570 eV (510 in HSE06). Structures were searched with the learned potential PET-MAD, and relaxed on the forces of r²SCAN+rVV10. Vacancies and guest anions are on the lowest sites that a search of each stress-free phase found. The search for the tetragonal phase leans against forms in which Hf and Zr lose their eighth bond, so such a form can lie lower. The cell's edges are relaxed and its angles held, but for the monoclinic one. Values in r²SCAN, PBEsol, LDA and HSE06 are each relaxed again in that functional, on its own lattice. Gaps are between the last filled and the first empty level on four k-points that include Γ, after a search for lower electronic states. Optical permittivities and Born charges are by perturbation theory, on k-points that our DFT code refines. The ions' harmonic response, the stiffness and the Berry phases are by finite differences on the k-point (¼, ¼, ¼), and in HSE06 on those four points.", "definitions": "Permittivities are relative and at fixed strain, stiffnesses are at fixed field, and piezoelectric constants are the proper ones. All are those of one domain, with no part from moving walls, hopping defects or a change of phase. Axes 1, 2 and 3 are x, y and z, which lie along or near each cell's a, b and c. In the polar phase a is the long axis, and c points along the polarisation as counted from the fluorite structure. The tetragonal phase has a cell like the fluorite's, and its fourfold axis is that of its largest shift, which is usually a. d33f is along c, with the plane across it clamped. A mean is a third of the trace. The effective polar frequency is that at which one vibration with all the Born charges' strength would give the ions' part of the permittivity. The shifts are means along axis 3, for a field or a strain along it, and linearity is tested only there. Coordinations are Hoppe's effective ones.", "known_errors": ["Mean errors of r²SCAN+rVV10 against measurements at room temperature, with marks that were set beforehand: monoclinic and polar fluorites' static permittivity, 17% on 4 values (mark 25%); bulk yttria-stabilised zirconia's static permittivity, 21% on 4 values (mark 20%) and 44% on 1 change with doping, which misses; doped tetragonal and cubic films' static permittivity, 41% on 6 values (mark 25%), which misses; yttria-stabilised zirconia's optical permittivity, 9% on 1 value (mark 10%).", "For HfO2 and its alloys alone, the sizes were off by these amounts: static permittivity −31 to +145% (8 values).", "For ZrO2 and its alloys alone, the sizes were off by these amounts: static permittivity −11 to +27% (6 values); optical permittivity +9% (1 value).", "Laboratories differ by up to about half on these permittivities. Stiffnesses, piezoelectric constants, strained films and uncompensated vacancies weren't checked against measurements.", "Against denser k-meshes, in one or two doped cells, the semilocal permittivities, stiffnesses and e33 moved by 0.2% at most, and the shears' e by under 2%, but the one k-point splits tetragonal HfO2's two equal principal values by up to 6%.", "In 16 polar cells VASP, along our DFT code's patterns of shifts, differed on average by 2.9% in the ions' part of ε33, 3.7% in e33 and 0.6% in C33.", "In 3 doped hafnias, the standard deviation between two or three quasi-random arrangements was 0 to 2% in the monoclinic phase's mean static permittivity, 1 to 5% in the polar one's, 18 to 39% in the tetragonal one's and 7 to 43% in e33.", "In 5 doped zirconias, the standard deviation between two or three quasi-random arrangements was 0 to 1% in the monoclinic phase's mean static permittivity, 1 to 10% in the polar one's, 2 to 7% in the tetragonal one's and 3 to 32% in e33."], "doubts": ["Some of these results are doubtful; see the notes after them."], "phases": {"polar orthorhombic (Pca2₁)": {"mean_static_permittivity": {"r²SCAN+rVV10": 27.0, "r²SCAN": 27.3, "PBEsol": 29.4, "LDA": 36.5, "HSE06": 26.7}, "static_permittivity_11_22_33": {"r²SCAN+rVV10": [21.9, 30.4, 28.5], "r²SCAN": [22.2, 30.7, 29.1], "PBEsol": [23.3, 33.4, 31.5], "LDA": [23.7, 54.0, 31.8], "HSE06": [21.4, 29.0, 29.7]}, "mean_optical_permittivity": {"r²SCAN+rVV10": 4.65, "r²SCAN": 4.62, "PBEsol": 5.04, "LDA": 5.07, "HSE06": 4.33}, "e33_C_per_m2": {"r²SCAN+rVV10": -1.0, "r²SCAN": -0.84, "PBEsol": -0.73, "LDA": -0.82, "HSE06": -0.57}, "e31_C_per_m2": {"r²SCAN+rVV10": -0.53, "r²SCAN": -0.81, "PBEsol": -0.3, "LDA": -0.08, "HSE06": -0.65}, "e32_C_per_m2": {"r²SCAN+rVV10": -1.12, "r²SCAN": -1.03, "PBEsol": -1.1, "LDA": -1.81, "HSE06": -0.94}, "e15_C_per_m2": {"r²SCAN+rVV10": 0.35, "r²SCAN": 0.29, "PBEsol": 0.41, "LDA": 0.56, "HSE06": 0.3}, "e24_C_per_m2": {"r²SCAN+rVV10": 1.34, "r²SCAN": 1.24, "PBEsol": 1.47, "LDA": 3.43, "HSE06": 1.11}, "d33_pm_per_V": {"r²SCAN+rVV10": -1.8, "r²SCAN": -1.1, "PBEsol": -1.1, "LDA": -0.5, "HSE06": -0.4}, "d31_pm_per_V": {"r²SCAN+rVV10": 0.2, "r²SCAN": -1.4, "PBEsol": 0.9, "LDA": 2.3, "HSE06": -1.1}, "d32_pm_per_V": {"r²SCAN+rVV10": -2.6, "r²SCAN": -2.1, "PBEsol": -3.2, "LDA": -6.6, "HSE06": -2.2}, "d15_pm_per_V": {"r²SCAN+rVV10": 5.4, "r²SCAN": 4.8, "PBEsol": 7.5, "LDA": 14.2, "HSE06": 5.5}, "d24_pm_per_V": {"r²SCAN+rVV10": 21.6, "r²SCAN": 20.3, "PBEsol": 27.4, "LDA": 131.7, "HSE06": 17.7}, "d33f_pm_per_V": {"r²SCAN+rVV10": -2.67, "r²SCAN": -2.25, "PBEsol": -2.0, "LDA": -2.09, "HSE06": -1.48}, "C11_C22_C33_GPa": {"r²SCAN+rVV10": [338, 372, 379], "r²SCAN": [318, 373, 377], "PBEsol": [322, 359, 369], "LDA": [335, 332, 390], "HSE06": [311, 384, 384]}, "C23_C13_C12_GPa": {"r²SCAN+rVV10": [139, 125, 139], "r²SCAN": [137, 115, 131], "PBEsol": [139, 122, 135], "LDA": [145, 141, 126], "HSE06": [139, 108, 129]}, "C44_C55_C66_GPa": {"r²SCAN+rVV10": [65, 67, 99], "r²SCAN": [64, 63, 96], "PBEsol": [57, 60, 93], "LDA": [40, 65, 95], "HSE06": [66, 59, 96]}, "Hill_bulk_and_shear_moduli_GPa": {"r²SCAN+rVV10": [210, 89], "r²SCAN": [202, 87], "PBEsol": [204, 82], "LDA": [198, 73], "HSE06": [201, 87]}, "gap_eV": {"r²SCAN+rVV10": 4.56, "r²SCAN": 4.6, "PBEsol": 4.06, "LDA": 4.01, "HSE06": 5.76}, "lattice_constants_A": {"r²SCAN+rVV10": [5.248, 5.114, 5.166], "r²SCAN": [5.266, 5.127, 5.179], "PBEsol": [5.239, 5.112, 5.162], "LDA": [5.189, 5.071, 5.121], "HSE06": [5.263, 5.13, 5.179]}, "what_explains_them_in_r²SCAN+rVV10": {"volume_per_cation_site_A3": 34.66, "density_g_per_cm3": 9.799, "by_element": {"La": {"coordination": 6.5, "bond_A": 2.403, "bader_charge_e": 2.15, "mean_born_charge_e": 4.27, "shift_against_O_pm_per_MV_per_cm": 1.11, "shift_against_O_pm_per_percent_of_strain": -1.29}, "Hf": {"coordination": 6.4, "bond_A": 2.126, "bader_charge_e": 2.72, "mean_born_charge_e": 5.18, "shift_against_O_pm_per_MV_per_cm": 1.07, "shift_against_O_pm_per_percent_of_strain": -0.74}, "O": {"coordination": 3.2, "bond_A": 2.138, "bader_charge_e": -1.37, "mean_born_charge_e": -2.62}}, "largest_shear_stress_that_the_held_shape_leaves_GPa": 1.3, "anions'_mean_polar_shift_A": 0.216, "vacancies'_and_guest_anions'_sites": [{"what": "anion vacancy", "bonded_sites": ["Hf", "Hf", "Hf", "Hf"], "nearest_dopant_A": 4.1, "nearest_vacancy_A": 7.3}, {"what": "anion vacancy", "bonded_sites": ["Hf", "Hf", "Hf", "Hf"], "nearest_dopant_A": 4.0, "nearest_vacancy_A": 7.3}], "effective_polar_frequency_per_cm": 257, "ions'_part_of_the_permittivity_33": {"linear": 23.8, "between fields of ±1 MV/cm": 24.0}, "with_the_ions_clamped": {"e33_C_per_m2": 0.51, "C33_GPa": 436}, "ions'_part_of_e33_C_per_m2": {"linear": -1.51, "between strains of ±0.5%": -1.51}}}, "tetragonal (P4₂/nmc)": {"mean_static_permittivity": {"r²SCAN+rVV10": 27.1, "r²SCAN": 29.0, "PBEsol": 29.0, "LDA": 27.4, "HSE06": 27.8}, "static_permittivity's_principal_values": {"r²SCAN+rVV10": [22.5, 26.9, 31.9], "r²SCAN": [23.3, 28.7, 35.1], "PBEsol": [23.8, 28.4, 34.6], "LDA": [22.7, 26.1, 33.4], "HSE06": [22.4, 27.6, 33.3]}, "mean_optical_permittivity": {"r²SCAN+rVV10": 4.66, "r²SCAN": 4.63, "PBEsol": 5.06, "LDA": 5.08, "HSE06": 4.35}, "Hill_bulk_and_shear_moduli_GPa": {"r²SCAN+rVV10": [218, 83]}, "gap_eV": {"r²SCAN+rVV10": 4.53, "r²SCAN": 4.56, "PBEsol": 4.04, "LDA": 4.0, "HSE06": 5.73}, "lattice_constants_A": {"r²SCAN+rVV10": [5.213, 5.133, 5.156], "r²SCAN": [5.231, 5.145, 5.169], "PBEsol": [5.206, 5.128, 5.149], "LDA": [5.156, 5.087, 5.106], "HSE06": [5.227, 5.144, 5.166]}, "share_of_Hf_and_Zr_with_eight_bonds_of_those_that_vacancies_allow": {"r²SCAN+rVV10": 0.19, "r²SCAN": 0.14, "PBEsol": 0.19, "LDA": 0.19, "HSE06": 0.19}, "what_explains_them_in_r²SCAN+rVV10": {"volume_per_cation_site_A3": 34.49, "density_g_per_cm3": 9.848, "by_element": {"La": {"coordination": 7.5, "bond_A": 2.439, "bader_charge_e": 2.15, "mean_born_charge_e": 4.19, "shift_against_O_pm_per_MV_per_cm": 1.22}, "Hf": {"coordination": 6.5, "bond_A": 2.131, "bader_charge_e": 2.72, "mean_born_charge_e": 5.2, "shift_against_O_pm_per_MV_per_cm": 1.05}, "O": {"coordination": 3.3, "bond_A": 2.149, "bader_charge_e": -1.37, "mean_born_charge_e": -2.62}}, "largest_shear_stress_that_the_held_shape_leaves_GPa": 0.7, "anions'_mean_tetragonal_shift_along_a_b_c_A": [0.2, 0.06, 0.05], "vacancies'_and_guest_anions'_sites": [{"what": "anion vacancy", "bonded_sites": ["Hf", "Hf", "Hf", "Hf"], "nearest_dopant_A": 4.2, "nearest_vacancy_A": 7.3}, {"what": "anion vacancy", "bonded_sites": ["Hf", "Hf", "Hf", "Hf"], "nearest_dopant_A": 4.1, "nearest_vacancy_A": 7.3}], "effective_polar_frequency_per_cm": 256, "ions'_part_of_the_permittivity_33": {"linear": 25.6, "between fields of ±1 MV/cm": 25.9}}}, "monoclinic (P2₁/c)": {"mean_static_permittivity": {"r²SCAN+rVV10": 20.9, "r²SCAN": 22.0, "PBEsol": 21.6, "LDA": 19.9, "HSE06": 20.2}, "static_permittivity's_principal_values": {"r²SCAN+rVV10": [17.4, 21.0, 24.3], "r²SCAN": [18.0, 21.5, 26.6], "PBEsol": [18.3, 21.8, 24.6], "LDA": [17.1, 21.1, 21.4], "HSE06": [17.3, 20.5, 22.9]}, "mean_optical_permittivity": {"r²SCAN+rVV10": 4.53, "r²SCAN": 4.49, "PBEsol": 4.89, "LDA": 4.93, "HSE06": 4.21}, "Hill_bulk_and_shear_moduli_GPa": {"r²SCAN+rVV10": [166, 82]}, "gap_eV": {"r²SCAN+rVV10": 4.26, "r²SCAN": 4.3, "PBEsol": 3.79, "LDA": 3.74, "HSE06": 5.46}, "lattice_constants_A": {"r²SCAN+rVV10": [5.35, 5.179, 5.185], "r²SCAN": [5.377, 5.202, 5.192], "PBEsol": [5.346, 5.179, 5.186], "LDA": [5.289, 5.129, 5.145], "HSE06": [5.379, 5.211, 5.191]}, "what_explains_them_in_r²SCAN+rVV10": {"angles_deg": [90.0, 90.0, 97.3], "volume_per_cation_site_A3": 35.62, "density_g_per_cm3": 9.535, "by_element": {"La": {"coordination": 6.4, "bond_A": 2.392, "bader_charge_e": 2.14, "mean_born_charge_e": 4.25, "shift_against_O_pm_per_MV_per_cm": 1.07}, "Hf": {"coordination": 6.4, "bond_A": 2.119, "bader_charge_e": 2.71, "mean_born_charge_e": 5.1, "shift_against_O_pm_per_MV_per_cm": 0.69}, "O": {"coordination": 3.2, "bond_A": 2.136, "bader_charge_e": -1.36, "mean_born_charge_e": -2.58}}, "largest_shear_stress_that_the_held_shape_leaves_GPa": 1.2, "vacancies'_and_guest_anions'_sites": [{"what": "anion vacancy", "bonded_sites": ["Hf", "Hf", "La"], "nearest_dopant_A": 2.1, "nearest_vacancy_A": 5.6}, {"what": "anion vacancy", "bonded_sites": ["Hf", "Hf", "La"], "nearest_dopant_A": 2.0, "nearest_vacancy_A": 5.6}], "effective_polar_frequency_per_cm": 295, "ions'_part_of_the_permittivity_33": {"linear": 17.1, "between fields of ±1 MV/cm": 17.3}}}}, "changes": {"from": "HfO2 with La on 12.5% of the cation sites and compensating vacancies on 3.12% of the O sites, stress-free", "the polar phase's mean static permittivity": {"r²SCAN+rVV10": 3.3, "r²SCAN": 2.7, "PBEsol": 4.3, "LDA": 12.6, "HSE06": 2.5, "methods_agree_on_the_sign": "yes", "note": "In at least one method the other case's polar cell is far from its pure phase."}, "the polar phase's e33, in C/m²": {"r²SCAN+rVV10": -0.67, "r²SCAN": -0.54, "PBEsol": -0.46, "LDA": -0.61, "HSE06": -0.48, "methods_agree_on_the_sign": "yes", "note": "In at least one method the other case's polar cell is far from its pure phase."}, "the polar phase's d33 with its plane clamped, in pm/V": {"r²SCAN+rVV10": -1.85, "r²SCAN": -1.37, "PBEsol": -1.38, "LDA": -1.77, "HSE06": -1.64, "methods_agree_on_the_sign": "yes", "note": "In at least one method the other case's polar cell is far from its pure phase."}, "the tetragonal phase's mean static permittivity": {"methods_agree_on_the_sign": "yes", "note": "In at least one method the other case's tetragonal cell is far from its pure phase and is closer to cubic than to tetragonal."}, "the monoclinic phase's mean static permittivity": {"r²SCAN+rVV10": 2.4, "r²SCAN": 3.0, "PBEsol": 2.2, "LDA": 1.5, "HSE06": 1.9, "methods_agree_on_the_sign": "yes"}}, "r²SCAN+rVV10_structure_of_the_polar_phase": {"cell_A": [[10.496, 0.0, 0.0], [0.0, 10.228, 0.0], [0.0, 0.0, 10.332]], "fractional_positions": {"La": "0.0066 0.0052 0.9958; 0.0014 0.7310 0.7431; 0.7447 0.0039 0.7394; 0.7367 0.7564 0.9947", "Hf": "0.9861 0.9891 0.4977; 0.0163 0.7622 0.2540; 0.9948 0.4896 0.0189; 0.9846 0.4904 0.4941; 0.0197 0.2738 0.7521; 0.0174 0.2573 0.2609; 0.7672 0.9877 0.2506; 0.7373 0.7585 0.4927; 0.7511 0.4952 0.7316; 0.7665 0.4948 0.2493; 0.7331 0.2462 0.0099; 0.7367 0.2575 0.4976; 0.4869 0.0072 0.9987; 0.4850 0.9886 0.4995; 0.5074 0.7370 0.7225; 0.5159 0.7611 0.2456; 0.4906 0.4842 0.0100; 0.4828 0.4844 0.4993; 0.5107 0.2522 0.7576; 0.5192 0.2551 0.2586; 0.2418 0.0166 0.7288; 0.2659 0.9977 0.2528; 0.2359 0.7474 0.0126; 0.2373 0.7595 0.4971; 0.2747 0.4902 0.7603; 0.2725 0.4955 0.2554; 0.2372 0.2622 0.0136; 0.2360 0.2624 0.5055", "O": "0.8827 0.8781 0.8634; 0.8760 0.8622 0.6043; 0.8705 0.8571 0.3736; 0.8888 0.8587 0.1387; 0.9103 0.5134 0.8405; 0.8352 0.6009 0.5778; 0.9363 0.5896 0.3241; 0.8300 0.5756 0.0852; 0.8829 0.3614 0.6245; 0.8637 0.3586 0.3742; 0.8943 0.3450 0.1192; 0.8764 0.2103 0.8624; 0.8429 0.1117 0.5662; 0.9343 0.0929 0.3267; 0.8141 0.0945 0.0918; 0.5477 0.8676 0.8672; 0.6187 0.8735 0.6079; 0.6176 0.8904 0.3716; 0.6247 0.9059 0.1278; 0.6892 0.6682 0.7858; 0.5851 0.6356 0.5631; 0.6871 0.6605 0.3184; 0.5660 0.6396 0.0934; 0.6299 0.3935 0.8741; 0.6282 0.3782 0.6248; 0.6153 0.3928 0.3786; 0.6394 0.3871 0.1302; 0.6276 0.1394 0.8730; 0.5828 0.1388 0.5982; 0.6797 0.1530 0.3383; 0.5701 0.1582 0.0966; 0.3758 0.8633 0.6291; 0.3675 0.8587 0.3705; 0.3893 0.8510 0.1066; 0.4378 0.5911 0.8388; 0.3381 0.6060 0.5991; 0.4327 0.5954 0.3357; 0.3245 0.5825 0.0811; 0.3714 0.3525 0.8807; 0.3831 0.3545 0.6293; 0.3649 0.3570 0.3808; 0.3880 0.3525 0.1326; 0.4009 0.0919 0.8222; 0.3308 0.1005 0.5659; 0.4325 0.0921 0.3276; 0.3247 0.0928 0.0801; 0.2001 0.8850 0.8736; 0.1300 0.8896 0.6162; 0.1189 0.8920 0.3757; 0.1482 0.8803 0.1371; 0.1816 0.6318 0.8474; 0.0874 0.6450 0.5496; 0.1890 0.6590 0.3178; 0.0660 0.6634 0.0740; 0.1200 0.3827 0.8888; 0.1369 0.3984 0.6334; 0.1177 0.3880 0.3834; 0.1401 0.4022 0.1358; 0.1490 0.1460 0.8507; 0.0911 0.1438 0.6099; 0.1801 0.1511 0.3476; 0.0972 0.1666 0.1112"}}, "notes_on_the_results": {"doubts": ["In every method the polar cell lies 27 to 33% of the way from the pure phase to the tetragonal phase, so its piezoelectric constants can be far from an undistorted one's.", "The polar phase's softest strain has a modulus of 61 GPa in r²SCAN+rVV10, 59 GPa in r²SCAN, 52 GPa in PBEsol, 29 GPa in LDA and 56 GPa in HSE06, so the constants d that involve it are uncertain.", "The methods disagree widely on the polar phase's e33, in C/m²: from -1.0 to -0.57.", "In every method the tetragonal cell has distorted with the cell's own period, and only 14 to 19% of the Hf and Zr that could have eight bonds keep them. That can halve its permittivity.", "In HSE06 the monoclinic cell lies 26% of the way from the pure phase to the tetragonal phase, so its permittivity can be far from an undistorted one's."]}, "run_times": ["one phase's search with PET-MAD, and its r²SCAN+rVV10 relaxations in our DFT code, 6 runs (94 atoms): 1,146 to 6,608 s each on 8 vCPUs (AMD EPYC, Intel Xeon).", "r²SCAN+rVV10 relaxations and responses to fields and strains, for 3 phases, in our DFT code (94 atoms): 10,427 s on 16 vCPUs (Intel Xeon).", "the phases relaxed again in r²SCAN, in our DFT code, with steps from PET-MAD (94 atoms): 494 s on 8 vCPUs (Intel Xeon).", "r²SCAN relaxations and responses to fields and strains, for 3 phases, in our DFT code (94 atoms): 2,527 s on 16 vCPUs (Intel Xeon).", "the phases relaxed again in PBEsol, in our DFT code, with steps from PET-MAD (94 atoms): 498 s on 8 vCPUs (Intel Xeon).", "PBEsol relaxations and responses to fields and strains, for 3 phases, in our DFT code (94 atoms): 1,250 s on 16 vCPUs (AMD EPYC).", "the phases relaxed again in LDA, in our DFT code, with steps from PET-MAD (94 atoms): 184 s on 8 vCPUs (AMD EPYC).", "LDA relaxations and responses to fields and strains, for 3 phases, in our DFT code (94 atoms): 2,051 s on 16 vCPUs (Intel Xeon).", "HSE06 relaxations and responses to fields and strains, for 3 phases, in our DFT code (94 atoms): 559 s on one H100."]}